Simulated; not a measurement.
{"formula": "Fr2CuCl5", "space_group": "I4mm", "property": "refractive index and optical absorption", "method": {"name": "r²SCAN+rVV10 by independent particles, moved to HSE06's gap, without excitons, local fields, phonons or spin–orbit coupling", "program": "dft"}, "notes": ["The remaining notes are on the crystal's structure and ground state.", "Nearly all the compounds of Fr from which the hull is built are copies of like elements' compounds, so a missing competing phase is likelier than usual.", "r²SCAN binds monovalent Cu in halides too weakly against divalent Cu and the metal, by 0.3 to 0.5 eV for each Cu atom in our tests against measurement. So it makes the real CuCl, CuBr and CuI unstable, and halides with less Cu too stable."], "caution": "Some of these results are doubtful; see the notes after them.", "structure": {"cell": {"a": 7.157, "c": 10.221}, "sites": [["Fr", "4b", 0, 0.5, 0], ["Cu", "2a", 0, 0, 0.2258], ["Cl", "2a", 0, 0, 0.9706], ["Cl", "8c", 0.2168, 0.2168, 0.2525]], "relaxed_in": "r²SCAN+rVV10", "starting_structure": "a guess, made by putting other elements into another crystal's structure, with its cell estimated from like compounds, by learned potentials and a fit to DFT's volumes"}, "values": {"refractive_index_at_long_wavelengths": 2.29, "electronic_permittivity": 5.31, "refractive_index_at_589_nm": 0.45, "refractive_index_at_589_nm_by_polarisation": {"across c": 0.14, "along c": 1.05}, "birefringence_at_long_wavelengths": 0.457, "birefringence_at_589_nm": 0.909, "abbe_number": null, "onset_of_direct_absorption_at_1_per_μm_eV": 1.33, "onset_above_band_gap_eV": 0.26, "onset_of_direct_absorption_at_10_per_μm_eV": 1.35, "direct_absorption_at_589_nm_per_μm": 13, "efficiency_of_an_ideal_solar_cell_0.5_μm_thick_by_direct_absorption_percent": 22.0}, "ground_state": {"method": "r²SCAN+rVV10", "program": "dft", "energy_above_hull_meV_per_atom": 40, "magnetic_order": "none"}, "notes_on_the_results": {"notes": ["The shift to HSE06's gap, of 0.77 eV, is probably set by d or f levels. It would then be false for the other transitions, and this spectrum far from the real one.", "Every transition is moved up by 0.77 eV, which makes the least direct gap 1.33 eV, as in HSE06. The band gap in HSE06 is 1.07 eV, and without phonons nothing is absorbed between the two.", "The transition across r²SCAN+rVV10's least direct gap, at Γ, is forbidden or nearly so: its Kane energy 2|p|²/m is under 0.01 eV. No transition at that point up to 3.0 eV higher has a mean Kane energy of 1 eV. But absorption is strong just above that gap, so the transition across the least direct gap doesn't describe the edge.", "Up to 8 eV, the mean ε₂, smoothed by 0.1 eV, has 5 peaks, of which the lowest in energy and the most prominent are 10 at 1.5 eV, 1.7 at 2.4 eV, 2.7 at 4.1 eV and 3.9 at 4.6 eV.", "Light of 589 nm lies above the direct gap, so the index there is the real part of a complex one, which we haven't tested and which can change fast with the wavelength. The mean index rises by 0.4518 from 656 to 486 nm, for an Abbe number of -1.2, which doesn't count, since the crystal absorbs at or near those wavelengths.", "The mean indices, the absorption, its onsets and the efficiency are from n and k averaged over the three principal polarisations, whose permittivities are the eigenvalues of the complex tensor. The electronic permittivity is the mean of those eigenvalues in the static limit, and so needn't be the mean index squared. At 589 nm the three polarisations have indices of 0.14, 0.14 and 1.05, and coefficients 4πk/λ of 20, 20 and 0.04 per μm. Where the polarisations differ much, a real film or powder can be far from their mean, depending on its grains' size and orientation. For the first and second polarisations, ε₁ is negative, and a flat face would reflect 74% of the light, so the coefficient says how fast light dies away inside the crystal, and not how much of a beam is absorbed. Strong transitions at lower photon energies push at least one polarisation's ε₁ near or below zero there. Local fields and those transitions' lifetimes would move and weaken that resonance, so the values at this wavelength are only rough.", "Sunlight (AM1.5G) offers 45.0 mA/cm² above the band gap of 1.07 eV, of which a film 500 nm thick on a mirror, with no reflection at its front, absorbs 31.2 by direct transitions. With only the radiative loss of a perfect absorber with that gap, a film's efficiency would be 22.0%. That is as uncertain as the absorption near the edge.", "At photon energies where a polarisation has a negative ε₁ and an ε₂ under 0.05, it reflects light and hardly absorbs it, so its k counts as zero in the absorption, the onsets and the efficiency.", "The shift exceeds the gap that it corrects, so the strength of the absorption near the edge is uncertain.", "If this gap lies between the filled and the empty d levels of Cu, HSE06 may overstate it, since in pyrite it sets such levels over 1 eV farther apart than GW does (Zhang and Jiang, 2021, Front. Chem. 9, 747972). The onsets would then be too high, and the index too low.", "The onsets share the error of HSE06's gap. In our one test on a compound with trivalent Cu, Ag or Au, the mixed-valent AgO, HSE06's gap was a few tenths of an eV narrower than the measured one. But that measurement is probably of its wider, direct gap, so the test may show no error. HSE06 often overstates other metals' gaps between d levels.", "The remaining notes are on the crystal's structure and ground state.", "In r²SCAN+rVV10, a gap as narrow as this crystal's is often half the real one, or less."], "on_the_method": {"known_error": "In our test on pyrite, in which so large a shift was set by d levels, this method put the edge of absorption over 1 eV too high."}}, "run_times": {"this_property": ["HSE06 single point with band energies (8 atoms, 75 k-points, bands at 4 k-points): 44 s on 16 vCPUs (Intel Xeon).", "r²SCAN+rVV10 single point with independent-particle optics, 2 runs (8 atoms, 5×5×5 k-mesh): 95 s (1 k-point for the optics, 14 empty bands) and 4.4 min (46 empty bands, k·p interpolation between the k-points) on 4 vCPUs (Intel Xeon).", "Together these used 36 vCPU-minutes."]}}